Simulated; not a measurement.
{"formula": "HfAl4C4", "space_group": "P-3m1", "property": "orbital make-up of the electronic states", "method": {"name": "r²SCAN, with Löwdin's projections of the states", "program": "our DFT code", "known_error": "In our tests on 61 crystals, our DFT code and VASP agreed within 0.05 eV on a centre and 1 point on a share nine times in ten, but another choice of orbitals often changes a share by 10 to 60% of itself, and typically moves a centre by 0.1 eV, or by 0.3 for an early metal's d and 0.7 for a metal's p."}, "notes": ["Our DFT code projects the states on free atoms' orbitals, made orthogonal by Löwdin's method, and our own script averages over energy, so counts and shares are approximate.", "A shell's centre is the mean energy of the middle 80% of its filled states, over all its element's atoms, and its marks are the means around their 10% and 90% points. Its count includes its share of the bonds, so a formally empty shell has one too.", "Energies are from the Fermi level, and states are counted down to −17 eV. A shell may have gaps between its marks, so its centre is a mean and needn't be a level. Weight in a distant band can pull a mark far out, and the centre too.", "Densities of states are of both spins, and are converged to about 5%, except beside narrow peaks and in dips. Those at the Fermi level are averaged over about 0.1 eV, so beside a steep edge they take in its tail.", "The rest of the states lies in shells that aren't named, such as most elements' outer s, or in no orbital, as between the atoms. Most metals' empty p shells aren't projected on, so their neighbours' counts and shares take in part of that weight.", "These states are calculated without spin–orbit coupling, which would split Hf 5d."], "structure": {"cell": {"a": 3.326, "c": 21.925}, "sites": [["Hf", "2d", "1/3", "2/3", 0.0608], ["Al", "2c", 0, 0, 0.165], ["Al", "2c", 0, 0, 0.3514], ["Al", "2d", "1/3", "2/3", 0.5454], ["Al", "2d", "1/3", "2/3", 0.7321], ["C", "1a", 0, 0, 0], ["C", "1b", 0, 0, 0.5], ["C", "2c", 0, 0, 0.2531], ["C", "2d", "1/3", "2/3", 0.6328], ["C", "2d", "1/3", "2/3", 0.8768]], "relaxed_in": "r²SCAN", "starting_structure": "a calculated one from the Materials Cloud three-dimensional crystals database, as copied in the data set Massive Atomic Diversity"}, "values": {"filled_shells": {"Hf 5d": {"electrons_per_atom": 2.7, "centre_eV": null, "lower_mark_eV": null, "upper_mark_eV": -1.6}, "Al 3p": {"electrons_per_atom": 1.5, "centre_eV": null, "lower_mark_eV": null, "upper_mark_eV": -1.6}, "C 2p": {"electrons_per_atom": 3.8, "centre_eV": -2.93, "lower_mark_eV": -5.8, "upper_mark_eV": -0.9}}, "states_at_the_fermi_level_per_eV_per_atom": 0.12, "mean_states_per_eV_per_atom_in_ranges_from_the_fermi_level": {"−1.5 to 0 eV": 0.34, "−0.3 to 0 eV": 0.16, "0 to 0.3 eV": 0.061, "0 to 1.5 eV": 0.05}, "shares_at_the_fermi_level_percent": {"C 2p": 77, "Hf 5d": 14, "Al 3p": 4, "the rest": 5}, "states_at_the_fermi_level_per_eV_per_atom_of_its_element": {"Hf 5d": 0.16, "Al 3p": 0.01, "C 2p": 0.21}}, "ground_state": {"method": "r²SCAN", "program": "our DFT code", "energy_above_hull_meV_per_atom": 12, "magnetic_order": "none"}, "notes_on_the_results": {"notes": ["Part of Hf 5d lies far down, among the s bands, which pull its lower mark down to −10.5 eV, and can pull its centre too, which comes out at −4.17 eV, so neither is given as a value.", "Part of Al 3p lies far down, among the s bands, which pull its lower mark down to −12.2 eV, and can pull its centre too, which comes out at −6.34 eV, so neither is given as a value.", "Within 1.5 eV of the Fermi level the density of states, per eV and atom and averaged over about 0.1 eV, is highest (0.57) at the lower end of that range. Within 1.5 eV of the Fermi level it is lowest (0.036) at +0.30 eV."]}, "run_times": {"this_property": ["Our DFT code, r²SCAN single point with density of states (18 atoms, 432 k-points, 1,587-point k-mesh for the density of states): 23 s on 16 vCPUs (AMD EPYC)."]}}